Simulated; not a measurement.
{"material": "amorphous Be₂La₂O₅ on GaN", "family": "amorphous insulators on GaN and silicon carbide", "design": {"channel": "GaN", "host": "Be", "guest": "La", "share": 0.5, "nitrogen": 0}, "what": "one periodic stack of amorphous Be₂La₂O₅ and GaN(0001), with two interfaces", "formula": "Be26Ga120La26H18N120O74", "method": "Quenched from the melt with the learned potential PET-MAD, and partly relaxed in r²SCAN with the channel's inner planes held. The barriers use this stack's line-up, HSE06 edges for the channel, and dielectric-dependent PBE0 edges for the vibrating glass. The channel is two mirrored halves, whose backs are capped with hydrogen and face each other across a gap.", "check_against_measurements": {"summary": "Barriers for holes were compared with 18 photoemission values from three groups, mostly of simple oxides on GaN. A change of insulator within one group's values was 0.63 eV off, against 1.03 eV for predicting no change, but among the metal oxides alone it was hardly better than predicting no change. Barriers for electrons failed the same check (1.6 eV off, no better than no change), and oxynitrides, the interface's own dipole and the other properties are unchecked.", "properties": {"barrier for holes": {"bar": "missed, with an error in a change of 0.63 eV, where 0.5 was allowed and predicting no change gives 1.03", "least_change_taken_as_resolved": "0.65 eV"}}, "failed": {"barrier for electrons": "an error in a change of 1.63 eV, against a bar of 0.50 and 1.60 for predicting no change"}}, "known_limit": "Against 12 measured cases on GaN and SiC, ten of this method's conduction edges were within about 0.8 eV, as often high as low. MgO's was about 3 eV too low, and that of an oxide of Al and Ti 1.5 eV too high. So a change in the barrier for electrons between insulators was no better than predicting none.", "caveats": ["By our own rule, a cell is partly crystallised if its cations' strongest Bragg peak is over half a perfect crystal's. Glassy ones have 0.15 to 0.4 of it, and some lie between.", "The hybrid's gaps of these glasses can miss those of real films by about 2 eV either way. Silica's is 9.9 eV against a measured 8.9 (Afanas'ev and Stesmans, 2000), and MgO's barriers on GaN are 2.3 eV for holes and 0.1 for electrons, against a measured 1.2 and 2.8 (Supardan and colleagues, 2019)."], "against_photoemission": "This very pair wasn't compared. In the check's La₂O₃ on GaN, the barrier for holes is 0.97 eV below one group's measured value. This design may miss by another amount.", "quench_ps": 13.8, "partly_crystallised": false, "strongest_bragg_peak_of_the_cations": 0.163, "barriers_ev": {"electrons": 1.786, "holes": 0.961}, "r2scan_gap_at_one_k_point_ev": 2.421, "largest_force_left_ev_angstrom": 0.063, "structure_from_learned_potential": {"lattice_angstrom": [[9.567, 5.524, 0.0], [-9.567, 5.524, 0.0], [0.0, 0.0, 45.892]], "sites_fractional": [["Ga", 0.9947, 0.4894, 0.6097], ["Ga", 0.159, 0.8298, 0.6111], ["Ga", 0.9946, 0.9954, 0.6112], ["Ga", 0.165, 0.3281, 0.6104], ["Ga", 0.3207, 0.6599, 0.6096], ["Ga", 0.3362, 0.1668, 0.6117], ["Ga", 0.4968, 0.5087, 0.6124], ["Ga", 0.6528, 0.8297, 0.6112], ["Ga", 0.4978, 0.9993, 0.613], ["Ga", 0.6666, 0.3323, 0.6125], ["Ga", 0.8309, 0.6663, 0.6114], ["Ga", 0.8267, 0.1628, 0.61], ["N", 0.1564, 0.6626, 0.5969], ["N", 0.3299, 0.9961, 0.5984], ["N", 0.1657, 0.1613, 0.5981], ["N", 0.3289, 0.4969, 0.5963], ["N", 0.4881, 0.8303, 0.5969], ["N", 0.5016, 0.3405, 0.5991], ["N", 0.6648, 0.6687, 0.5979], ["N", 0.8259, 0.9942, 0.598], ["N", 0.6612, 0.165, 0.5967], ["N", 0.8307, 0.4987, 0.5981], ["N", 0.9954, 0.8313, 0.5965], ["N", 0.9969, 0.3248, 0.5961], ["Ga", 0.1655, 0.6665, 0.5544], ["Ga", 0.3334, 0.9994, 0.5553], ["Ga", 0.1668, 0.1658, 0.555], ["Ga", 0.3332, 0.4995, 0.5543], ["Ga", 0.4986, 0.8337, 0.5547], ["Ga", 0.5008, 0.3349, 0.5556], ["Ga", 0.6665, 0.667, 0.555], ["Ga", 0.8325, 0.9991, 0.555], ["Ga", 0.6656, 0.1664, 0.5547], ["Ga", 0.8326, 0.4997, 0.555], ["Ga", 0.9996, 0.8331, 0.5545], ["Ga", 0.9998, 0.332, 0.5541], ["N", 0.0, 0.5, 0.5408], ["N", 0.1667, 0.8333, 0.5408], ["N", 0.0, 0.0, 0.5408], ["N", 0.1667, 0.3333, 0.5408], ["N", 0.3333, 0.6667, 0.5408], ["N", 0.3333, 0.1667, 0.5408], ["N", 0.5, 0.5, 0.5408], ["N", 0.6667, 0.8333, 0.5408], ["N", 0.5, 0.0, 0.5408], ["N", 0.6667, 0.3333, 0.5408], ["N", 0.8333, 0.6667, 0.5408], ["N", 0.8333, 0.1667, 0.5408], ["Ga", 0.0, 0.5, 0.4982], ["Ga", 0.1667, 0.8333, 0.4982], ["Ga", 0.0, 0.0, 0.4982], ["Ga", 0.1667, 0.3333, 0.4982], ["Ga", 0.3333, 0.6667, 0.4982], ["Ga", 0.3333, 0.1667, 0.4982], ["Ga", 0.5, 0.5, 0.4982], ["Ga", 0.6667, 0.8333, 0.4982], ["Ga", 0.5, 0.0, 0.4982], ["Ga", 0.6667, 0.3333, 0.4982], ["Ga", 0.8333, 0.6667, 0.4982], ["Ga", 0.8333, 0.1667, 0.4982], ["N", 0.1667, 0.6667, 0.4842], ["N", 0.3333, 1.0, 0.4842], ["N", 0.1667, 0.1667, 0.4842], ["N", 0.3333, 0.5, 0.4842], ["N", 0.5, 0.8333, 0.4842], ["N", 0.5, 0.3333, 0.4842], ["N", 0.6667, 0.6667, 0.4842], ["N", 0.8333, 1.0, 0.4842], ["N", 0.6667, 0.1667, 0.4842], ["N", 0.8333, 0.5, 0.4842], ["N", 0.0, 0.8333, 0.4842], ["N", 1.0, 0.3333, 0.4842], ["Ga", 0.1667, 0.6667, 0.4416], ["Ga", 0.3333, 1.0, 0.4416], ["Ga", 0.1667, 0.1667, 0.4416], ["Ga", 0.3333, 0.5, 0.4416], ["Ga", 0.5, 0.8333, 0.4416], ["Ga", 0.5, 0.3333, 0.4416], ["Ga", 0.6667, 0.6667, 0.4416], ["Ga", 0.8333, 1.0, 0.4416], ["Ga", 0.6667, 0.1667, 0.4416], ["Ga", 0.8333, 0.5, 0.4416], ["Ga", 0.0, 0.8333, 0.4416], ["Ga", 1.0, 0.3333, 0.4416], ["N", 0.0, 0.5, 0.4277], ["N", 0.1667, 0.8333, 0.4277], ["N", 0.0, 0.0, 0.4277], ["N", 0.1667, 0.3333, 0.4277], ["N", 0.3333, 0.6667, 0.4277], ["N", 0.3333, 0.1667, 0.4277], ["N", 0.5, 0.5, 0.4277], ["N", 0.6667, 0.8333, 0.4277], ["N", 0.5, 0.0, 0.4277], ["N", 0.6667, 0.3333, 0.4277], ["N", 0.8333, 0.6667, 0.4277], ["N", 0.8333, 0.1667, 0.4277], ["Ga", 0.0, 0.5, 0.385], ["Ga", 0.1667, 0.8333, 0.385], ["Ga", 0.0, 0.0, 0.385], ["Ga", 0.1667, 0.3333, 0.385], ["Ga", 0.3333, 0.6667, 0.385], ["Ga", 0.3333, 0.1667, 0.385], ["Ga", 0.5, 0.5, 0.385], ["Ga", 0.6667, 0.8333, 0.385], ["Ga", 0.5, 0.0, 0.385], ["Ga", 0.6667, 0.3333, 0.385], ["Ga", 0.8333, 0.6667, 0.385], ["Ga", 0.8333, 0.1667, 0.385], ["N", 0.1667, 0.6667, 0.3711], ["N", 0.3333, 1.0, 0.3711], ["N", 0.1667, 0.1667, 0.3711], ["N", 0.3333, 0.5, 0.3711], ["N", 0.5, 0.8333, 0.3711], ["N", 0.5, 0.3333, 0.3711], ["N", 0.6667, 0.6667, 0.3711], ["N", 0.8333, 1.0, 0.3711], ["N", 0.6667, 0.1667, 0.3711], ["N", 0.8333, 0.5, 0.3711], ["N", 0.0, 0.8333, 0.3711], ["N", 1.0, 0.3333, 0.3711], ["H", 0.3333, 1.0, 0.3488], ["H", 0.1667, 0.1667, 0.3488], ["H", 0.3333, 0.5, 0.3488], ["H", 0.5, 0.8333, 0.3488], ["H", 0.6667, 0.6667, 0.3488], ["H", 0.6667, 0.1667, 0.3488], ["H", 0.8333, 0.5, 0.3488], ["H", 0.0, 0.8333, 0.3488], ["H", 1.0, 0.3333, 0.3488], ["Ga", 0.0055, 0.4986, 0.0008], ["Ga", 0.1727, 0.8364, 0.9999], ["Ga", 0.9982, 0.9963, 0.011], ["Ga", 0.1654, 0.3298, 0.9961], ["Ga", 0.3341, 0.6645, 0.9989], ["Ga", 0.3454, 0.1677, 0.9996], ["Ga", 0.5009, 0.4975, 0.9953], ["Ga", 0.664, 0.8275, 0.0015], ["Ga", 0.512, 0.003, 0.0012], ["Ga", 0.6788, 0.3355, 0.9989], ["Ga", 0.8342, 0.6657, 0.9992], ["Ga", 0.8357, 0.1602, 0.0025], ["N", 0.1703, 0.6686, 0.0139], ["N", 0.3411, 0.0006, 0.0139], ["N", 0.1703, 0.165, 0.0126], ["N", 0.3328, 0.4947, 0.0116], ["N", 0.4985, 0.8295, 0.0147], ["N", 0.5086, 0.3367, 0.0125], ["N", 0.6655, 0.661, 0.0133], ["N", 0.8304, 0.9924, 0.017], ["N", 0.674, 0.1697, 0.0153], ["N", 0.8403, 0.5036, 0.0139], ["N", 0.0027, 0.8306, 0.0147], ["N", 0.0037, 0.3293, 0.0139], ["Ga", 0.1677, 0.6668, 0.0563], ["Ga", 0.3346, 0.0001, 0.0565], ["Ga", 0.1705, 0.1704, 0.057], ["Ga", 0.334, 0.4996, 0.0551], ["Ga", 0.4989, 0.8324, 0.0568], ["Ga", 0.5024, 0.3353, 0.0555], ["Ga", 0.6658, 0.6649, 0.0559], ["Ga", 0.8303, 0.999, 0.059], ["Ga", 0.6671, 0.1677, 0.0571], ["Ga", 0.8339, 0.4999, 0.0563], ["Ga", 0.0001, 0.8295, 0.0578], ["Ga", 0.0013, 0.3333, 0.0564], ["N", 0.0, 0.5, 0.0705], ["N", 0.1667, 0.8333, 0.0705], ["N", 0.0, 0.0, 0.0705], ["N", 0.1667, 0.3333, 0.0705], ["N", 0.3333, 0.6667, 0.0705], ["N", 0.3333, 0.1667, 0.0705], ["N", 0.5, 0.5, 0.0705], ["N", 0.6667, 0.8333, 0.0705], ["N", 0.5, 0.0, 0.0705], ["N", 0.6667, 0.3333, 0.0705], ["N", 0.8333, 0.6667, 0.0705], ["N", 0.8333, 0.1667, 0.0705], ["Ga", 0.0, 0.5, 0.1132], ["Ga", 0.1667, 0.8333, 0.1132], ["Ga", 0.0, 0.0, 0.1132], ["Ga", 0.1667, 0.3333, 0.1132], ["Ga", 0.3333, 0.6667, 0.1132], ["Ga", 0.3333, 0.1667, 0.1132], ["Ga", 0.5, 0.5, 0.1132], ["Ga", 0.6667, 0.8333, 0.1132], ["Ga", 0.5, 0.0, 0.1132], ["Ga", 0.6667, 0.3333, 0.1132], ["Ga", 0.8333, 0.6667, 0.1132], ["Ga", 0.8333, 0.1667, 0.1132], ["N", 0.1667, 0.6667, 0.1271], ["N", 0.3333, 1.0, 0.1271], ["N", 0.1667, 0.1667, 0.1271], ["N", 0.3333, 0.5, 0.1271], ["N", 0.5, 0.8333, 0.1271], ["N", 0.5, 0.3333, 0.1271], ["N", 0.6667, 0.6667, 0.1271], ["N", 0.8333, 1.0, 0.1271], ["N", 0.6667, 0.1667, 0.1271], ["N", 0.8333, 0.5, 0.1271], ["N", 0.0, 0.8333, 0.1271], ["N", 1.0, 0.3333, 0.1271], ["Ga", 0.1667, 0.6667, 0.1698], ["Ga", 0.3333, 1.0, 0.1698], ["Ga", 0.1667, 0.1667, 0.1698], ["Ga", 0.3333, 0.5, 0.1698], ["Ga", 0.5, 0.8333, 0.1698], ["Ga", 0.5, 0.3333, 0.1698], ["Ga", 0.6667, 0.6667, 0.1698], ["Ga", 0.8333, 1.0, 0.1698], ["Ga", 0.6667, 0.1667, 0.1698], ["Ga", 0.8333, 0.5, 0.1698], ["Ga", 0.0, 0.8333, 0.1698], ["Ga", 1.0, 0.3333, 0.1698], ["N", 0.0, 0.5, 0.1837], ["N", 0.1667, 0.8333, 0.1837], ["N", 0.0, 0.0, 0.1837], ["N", 0.1667, 0.3333, 0.1837], ["N", 0.3333, 0.6667, 0.1837], ["N", 0.3333, 0.1667, 0.1837], ["N", 0.5, 0.5, 0.1837], ["N", 0.6667, 0.8333, 0.1837], ["N", 0.5, 0.0, 0.1837], ["N", 0.6667, 0.3333, 0.1837], ["N", 0.8333, 0.6667, 0.1837], ["N", 0.8333, 0.1667, 0.1837], ["Ga", 0.0, 0.5, 0.2264], ["Ga", 0.1667, 0.8333, 0.2264], ["Ga", 0.0, 0.0, 0.2264], ["Ga", 0.1667, 0.3333, 0.2264], ["Ga", 0.3333, 0.6667, 0.2264], ["Ga", 0.3333, 0.1667, 0.2264], ["Ga", 0.5, 0.5, 0.2264], ["Ga", 0.6667, 0.8333, 0.2264], ["Ga", 0.5, 0.0, 0.2264], ["Ga", 0.6667, 0.3333, 0.2264], ["Ga", 0.8333, 0.6667, 0.2264], ["Ga", 0.8333, 0.1667, 0.2264], ["N", 0.1667, 0.6667, 0.2403], ["N", 0.3333, 1.0, 0.2403], ["N", 0.1667, 0.1667, 0.2403], ["N", 0.3333, 0.5, 0.2403], ["N", 0.5, 0.8333, 0.2403], ["N", 0.5, 0.3333, 0.2403], ["N", 0.6667, 0.6667, 0.2403], ["N", 0.8333, 1.0, 0.2403], ["N", 0.6667, 0.1667, 0.2403], ["N", 0.8333, 0.5, 0.2403], ["N", 0.0, 0.8333, 0.2403], ["N", 1.0, 0.3333, 0.2403], ["H", 0.3333, 1.0, 0.2625], ["H", 0.1667, 0.1667, 0.2625], ["H", 0.3333, 0.5, 0.2625], ["H", 0.5, 0.8333, 0.2625], ["H", 0.6667, 0.6667, 0.2625], ["H", 0.6667, 0.1667, 0.2625], ["H", 0.8333, 0.5, 0.2625], ["H", 0.0, 0.8333, 0.2625], ["H", 1.0, 0.3333, 0.2625], ["La", 0.5466, 0.5817, 0.7619], ["O", 0.8492, 0.3185, 0.6984], ["La", 0.2725, 0.5025, 0.9241], ["O", 0.7395, 0.7311, 0.8738], ["O", 0.4943, 0.7951, 0.7736], ["O", 0.443, 0.9332, 0.7165], ["La", 0.9266, 0.1522, 0.8242], ["La", 0.2531, 0.7518, 0.8578], ["O", 0.4895, 0.3544, 0.7672], ["O", 0.1763, 0.8231, 0.8989], ["O", 0.6603, 0.8396, 0.9621], ["O", 0.8056, 0.1508, 0.6504], ["O", 0.2675, 0.714, 0.8064], ["O", 0.8454, 0.686, 0.9593], ["O", 0.7393, 0.2049, 0.8323], ["Be", 0.8835, 0.5249, 0.7662], ["O", 0.0459, 0.5964, 0.7748], ["O", 0.4046, 0.4446, 0.8522], ["La", 0.6856, 0.3684, 0.7243], ["O", 0.1929, 0.1685, 0.7024], ["O", 0.6983, 0.9964, 0.9162], ["Be", 0.1571, 0.4641, 0.6606], ["O", 0.6826, 0.3128, 0.6528], ["O", 0.5255, 0.027, 0.6536], ["O", 0.0323, 0.6413, 0.8328], ["La", 0.6231, 0.0698, 0.875], ["O", 0.9876, 0.9747, 0.6516], ["Be", 0.9831, 0.8325, 0.6607], ["La", 0.5457, 0.6802, 0.8498], ["La", 0.3739, 0.8739, 0.9337], ["O", 0.8666, 0.0926, 0.8723], ["Be", 0.0724, 0.6875, 0.7454], ["La", 0.9048, 0.784, 0.7953], ["O", 0.9907, 0.4427, 0.6491], ["La", 0.88, 0.2922, 0.9338], ["Be", 0.2963, 0.021, 0.887], ["O", 0.2012, 0.082, 0.8982], ["O", 0.8192, 0.3596, 0.7665], ["Be", 0.5275, 0.4014, 0.8594], ["O", 0.7334, 0.2877, 0.8968], ["O", 0.0217, 0.4897, 0.9613], ["O", 0.3812, 0.1779, 0.6509], ["Be", 0.1293, 0.0791, 0.8087], ["La", 0.0246, 0.6097, 0.6837], ["O", 0.2539, 0.0577, 0.8005], ["O", 0.8455, 0.6873, 0.6517], ["O", 0.4344, 0.2485, 0.8394], ["O", 0.7247, 0.026, 0.7914], ["O", 0.596, 0.8249, 0.6505], ["O", 0.4987, 0.1884, 0.697], ["O", 0.5702, 0.8981, 0.8324], ["Be", 0.4645, 0.0849, 0.725], ["O", 0.1244, 0.8206, 0.6514], ["O", 0.1707, 0.3327, 0.6508], ["O", 0.6772, 0.7532, 0.8029], ["O", 0.488, 0.0668, 0.8097], ["La", 0.0144, 0.3882, 0.7432], ["O", 0.9095, 0.9396, 0.9149], ["Be", 0.4374, 0.6762, 0.6627], ["La", 0.9785, 0.1485, 0.684], ["La", 0.2588, 0.2145, 0.7557], ["La", 0.8913, 0.4439, 0.861], ["O", 0.4159, 0.6818, 0.699], ["O", 0.9369, 0.1472, 0.7374], ["La", 0.7117, 0.7421, 0.6856], ["O", 0.3473, 0.1666, 0.9597], ["O", 0.4937, 0.5585, 0.6525], ["Be", 0.3634, 0.0855, 0.828], ["La", 0.6289, 0.3193, 0.8013], ["La", 0.3918, 0.3645, 0.6831], ["O", 0.578, 0.1466, 0.7493], ["O", 0.1515, 0.3013, 0.9553], ["O", 0.8515, 0.8691, 0.7424], ["O", 0.3254, 0.6653, 0.9582], ["O", 0.0586, 0.8202, 0.7533], ["O", 0.1474, 0.465, 0.6955], ["O", 0.5567, 0.0148, 0.9621], ["O", 0.2028, 0.7097, 0.7245], ["O", 0.3994, 0.712, 0.8919], ["O", 0.8724, 0.6125, 0.8903], ["Be", 0.2185, 0.4176, 0.811], ["O", 0.0659, 0.4833, 0.9001], ["Be", 0.6213, 0.0488, 0.8144], ["La", 0.0082, 0.6521, 0.9322], ["O", 0.355, 0.5352, 0.7966], ["Be", 0.369, 0.679, 0.7916], ["Be", 0.8306, 0.0086, 0.9009], ["O", 0.4406, 0.0692, 0.9027], ["Be", 0.6878, 0.9887, 0.9515], ["O", 0.5036, 0.5021, 0.9547], ["Be", 0.3336, 0.3078, 0.8357], ["Be", 0.2917, 0.5381, 0.7113], ["Be", 0.9659, 0.8356, 0.7303], ["Be", 0.6231, 0.8628, 0.7993], ["O", 0.7295, 0.973, 0.6929], ["La", 0.6878, 0.7028, 0.9292], ["O", 0.7142, 0.3405, 0.9594], ["O", 0.3142, 0.4468, 0.7333], ["La", 0.2475, 0.9988, 0.6883], ["O", 0.9269, 0.5659, 0.7293], ["O", 0.171, 0.8554, 0.9599], ["La", 0.6682, 0.0049, 0.7399], ["O", 0.6872, 0.4815, 0.8447], ["La", 0.3236, 0.9178, 0.7744], ["La", 0.5375, 0.2963, 0.9276], ["La", 0.1231, 0.0711, 0.9427], ["Be", 0.8177, 0.297, 0.6642], ["Be", 0.5341, 0.1756, 0.6633], ["O", 0.8351, 0.1142, 0.9641], ["O", 0.6021, 0.5308, 0.7111], ["Be", 0.6527, 0.9904, 0.6639], ["O", 0.7693, 0.5637, 0.7757], ["O", 0.291, 0.9763, 0.8536], ["Be", 0.1006, 0.589, 0.8066], ["O", 0.9835, 0.8268, 0.697], ["O", 0.3151, 0.0574, 0.7372], ["O", 0.2018, 0.263, 0.816], ["O", 0.0834, 0.4271, 0.8148], ["O", 0.2855, 0.6231, 0.6493], ["Be", 0.7272, 0.5756, 0.8753], ["La", 0.0005, 0.8792, 0.8746], ["Be", 0.9372, 0.0249, 0.7537], ["O", 0.5802, 0.469, 0.8926], ["O", 0.009, 0.9806, 0.8309], ["O", 0.0321, 0.0615, 0.7798], ["Be", 0.3564, 0.7771, 0.7128]]}, "structure_after_r2scan": {"lattice_angstrom": [[9.567, 5.524, 0.0], [-9.567, 5.524, 0.0], [0.0, 0.0, 45.892]], "sites_fractional": [["Ga", 0.9982, 0.4942, 0.6094], ["Ga", 0.1614, 0.8351, 0.6113], ["Ga", 0.9954, 0.9997, 0.6113], ["Ga", 0.1671, 0.3326, 0.6105], ["Ga", 0.3234, 0.6649, 0.6096], ["Ga", 0.3369, 0.1697, 0.6119], ["Ga", 0.4985, 0.5134, 0.6122], ["Ga", 0.6554, 0.8345, 0.611], ["Ga", 0.4996, 0.0036, 0.6133], ["Ga", 0.6676, 0.3356, 0.612], ["Ga", 0.8332, 0.67, 0.6113], ["Ga", 0.8284, 0.1673, 0.6098], ["N", 0.1591, 0.6678, 0.5969], ["N", 0.3321, 0.0003, 0.5983], ["N", 0.1671, 0.1652, 0.5981], ["N", 0.3306, 0.5013, 0.5962], ["N", 0.4904, 0.8345, 0.5969], ["N", 0.5023, 0.3437, 0.599], ["N", 0.6669, 0.6728, 0.5978], ["N", 0.8272, 0.9985, 0.5977], ["N", 0.6624, 0.1683, 0.5964], ["N", 0.8329, 0.5019, 0.5979], ["N", 0.9974, 0.8356, 0.5964], ["N", 0.9989, 0.3285, 0.5959], ["Ga", 0.1658, 0.6673, 0.5545], ["Ga", 0.3337, 0.9998, 0.5555], ["Ga", 0.1669, 0.1663, 0.5552], ["Ga", 0.3333, 0.5, 0.5544], ["Ga", 0.4987, 0.8343, 0.5547], ["Ga", 0.5007, 0.3354, 0.5557], ["Ga", 0.6668, 0.6675, 0.5551], ["Ga", 0.8326, 0.9996, 0.555], ["Ga", 0.6656, 0.1665, 0.5546], ["Ga", 0.8329, 0.5001, 0.5551], ["Ga", 0.9998, 0.8336, 0.5546], ["Ga", 1.0, 0.3323, 0.5541], ["N", 0.0, 0.5, 0.5408], ["N", 0.1667, 0.8333, 0.5408], ["N", 0.0, 0.0, 0.5408], ["N", 0.1667, 0.3333, 0.5408], ["N", 0.3333, 0.6667, 0.5408], ["N", 0.3333, 0.1667, 0.5408], ["N", 0.5, 0.5, 0.5408], ["N", 0.6667, 0.8333, 0.5408], ["N", 0.5, 0.0, 0.5408], ["N", 0.6667, 0.3333, 0.5408], ["N", 0.8333, 0.6667, 0.5408], ["N", 0.8333, 0.1667, 0.5408], ["Ga", 0.0, 0.5, 0.4982], ["Ga", 0.1667, 0.8333, 0.4982], ["Ga", 0.0, 0.0, 0.4982], ["Ga", 0.1667, 0.3333, 0.4982], ["Ga", 0.3333, 0.6667, 0.4982], ["Ga", 0.3333, 0.1667, 0.4982], ["Ga", 0.5, 0.5, 0.4982], ["Ga", 0.6667, 0.8333, 0.4982], ["Ga", 0.5, 0.0, 0.4982], ["Ga", 0.6667, 0.3333, 0.4982], ["Ga", 0.8333, 0.6667, 0.4982], ["Ga", 0.8333, 0.1667, 0.4982], ["N", 0.1667, 0.6667, 0.4842], ["N", 0.3333, 1.0, 0.4842], ["N", 0.1667, 0.1667, 0.4842], ["N", 0.3333, 0.5, 0.4842], ["N", 0.5, 0.8333, 0.4842], ["N", 0.5, 0.3333, 0.4842], ["N", 0.6667, 0.6667, 0.4842], ["N", 0.8333, 1.0, 0.4842], ["N", 0.6667, 0.1667, 0.4842], ["N", 0.8333, 0.5, 0.4842], ["N", 0.0, 0.8333, 0.4842], ["N", 1.0, 0.3333, 0.4842], ["Ga", 0.1667, 0.6667, 0.4416], ["Ga", 0.3333, 1.0, 0.4416], ["Ga", 0.1667, 0.1667, 0.4416], ["Ga", 0.3333, 0.5, 0.4416], ["Ga", 0.5, 0.8333, 0.4416], ["Ga", 0.5, 0.3333, 0.4416], ["Ga", 0.6667, 0.6667, 0.4416], ["Ga", 0.8333, 1.0, 0.4416], ["Ga", 0.6667, 0.1667, 0.4416], ["Ga", 0.8333, 0.5, 0.4416], ["Ga", 0.0, 0.8333, 0.4416], ["Ga", 1.0, 0.3333, 0.4416], ["N", 0.0, 0.5, 0.4277], ["N", 0.1667, 0.8333, 0.4277], ["N", 0.0, 0.0, 0.4277], ["N", 0.1667, 0.3333, 0.4277], ["N", 0.3333, 0.6667, 0.4277], ["N", 0.3333, 0.1667, 0.4277], ["N", 0.5, 0.5, 0.4277], ["N", 0.6667, 0.8333, 0.4277], ["N", 0.5, 0.0, 0.4277], ["N", 0.6667, 0.3333, 0.4277], ["N", 0.8333, 0.6667, 0.4277], ["N", 0.8333, 0.1667, 0.4277], ["Ga", 0.0, 0.5, 0.385], ["Ga", 0.1667, 0.8333, 0.385], ["Ga", 0.0, 0.0, 0.385], ["Ga", 0.1667, 0.3333, 0.385], ["Ga", 0.3333, 0.6667, 0.385], ["Ga", 0.3333, 0.1667, 0.385], ["Ga", 0.5, 0.5, 0.385], ["Ga", 0.6667, 0.8333, 0.385], ["Ga", 0.5, 0.0, 0.385], ["Ga", 0.6667, 0.3333, 0.385], ["Ga", 0.8333, 0.6667, 0.385], ["Ga", 0.8333, 0.1667, 0.385], ["N", 0.1667, 0.6667, 0.3711], ["N", 0.3333, 1.0, 0.3711], ["N", 0.1667, 0.1667, 0.3711], ["N", 0.3333, 0.5, 0.3711], ["N", 0.5, 0.8333, 0.3711], ["N", 0.5, 0.3333, 0.3711], ["N", 0.6667, 0.6667, 0.3711], ["N", 0.8333, 1.0, 0.3711], ["N", 0.6667, 0.1667, 0.3711], ["N", 0.8333, 0.5, 0.3711], ["N", 0.0, 0.8333, 0.3711], ["N", 1.0, 0.3333, 0.3711], ["H", 0.3333, 1.0, 0.3488], ["H", 0.1667, 0.1667, 0.3488], ["H", 0.3333, 0.5, 0.3488], ["H", 0.5, 0.8333, 0.3488], ["H", 0.6667, 0.6667, 0.3488], ["H", 0.6667, 0.1667, 0.3488], ["H", 0.8333, 0.5, 0.3488], ["H", 0.0, 0.8333, 0.3488], ["H", 1.0, 0.3333, 0.3488], ["Ga", 0.0042, 0.4996, 0.0009], ["Ga", 0.1735, 0.8372, 0.9999], ["Ga", 0.998, 0.9969, 0.0105], ["Ga", 0.1657, 0.3314, 0.9958], ["Ga", 0.3333, 0.664, 0.9983], ["Ga", 0.3457, 0.1683, 0.9997], ["Ga", 0.5013, 0.4981, 0.9952], ["Ga", 0.6638, 0.8278, 0.0014], ["Ga", 0.5122, 0.0031, 0.0015], ["Ga", 0.6781, 0.335, 0.9991], ["Ga", 0.8345, 0.6657, 0.999], ["Ga", 0.8355, 0.1611, 0.0024], ["N", 0.1705, 0.6689, 0.0139], ["N", 0.3417, 0.0014, 0.0142], ["N", 0.1704, 0.166, 0.0126], ["N", 0.3332, 0.4954, 0.0116], ["N", 0.4979, 0.8286, 0.0147], ["N", 0.5088, 0.3373, 0.0127], ["N", 0.6663, 0.6618, 0.0132], ["N", 0.8303, 0.993, 0.0169], ["N", 0.6742, 0.1698, 0.0156], ["N", 0.8392, 0.5036, 0.0142], ["N", 0.0031, 0.8314, 0.0146], ["N", 0.0041, 0.3305, 0.0139], ["Ga", 0.1679, 0.6669, 0.0562], ["Ga", 0.3347, 0.0002, 0.0564], ["Ga", 0.1704, 0.1705, 0.0567], ["Ga", 0.334, 0.4997, 0.0548], ["Ga", 0.4986, 0.8321, 0.0566], ["Ga", 0.5026, 0.3356, 0.0554], ["Ga", 0.6658, 0.6648, 0.0557], ["Ga", 0.8303, 0.999, 0.0587], ["Ga", 0.6671, 0.1677, 0.0572], ["Ga", 0.8337, 0.5, 0.0563], ["Ga", 0.0, 0.8297, 0.0575], ["Ga", 0.0014, 0.3335, 0.0562], ["N", 0.0, 0.5, 0.0705], ["N", 0.1667, 0.8333, 0.0705], ["N", 0.0, 0.0, 0.0705], ["N", 0.1667, 0.3333, 0.0705], ["N", 0.3333, 0.6667, 0.0705], ["N", 0.3333, 0.1667, 0.0705], ["N", 0.5, 0.5, 0.0705], ["N", 0.6667, 0.8333, 0.0705], ["N", 0.5, 0.0, 0.0705], ["N", 0.6667, 0.3333, 0.0705], ["N", 0.8333, 0.6667, 0.0705], ["N", 0.8333, 0.1667, 0.0705], ["Ga", 0.0, 0.5, 0.1132], ["Ga", 0.1667, 0.8333, 0.1132], ["Ga", 0.0, 0.0, 0.1132], ["Ga", 0.1667, 0.3333, 0.1132], ["Ga", 0.3333, 0.6667, 0.1132], ["Ga", 0.3333, 0.1667, 0.1132], ["Ga", 0.5, 0.5, 0.1132], ["Ga", 0.6667, 0.8333, 0.1132], ["Ga", 0.5, 0.0, 0.1132], ["Ga", 0.6667, 0.3333, 0.1132], ["Ga", 0.8333, 0.6667, 0.1132], ["Ga", 0.8333, 0.1667, 0.1132], ["N", 0.1667, 0.6667, 0.1271], ["N", 0.3333, 1.0, 0.1271], ["N", 0.1667, 0.1667, 0.1271], ["N", 0.3333, 0.5, 0.1271], ["N", 0.5, 0.8333, 0.1271], ["N", 0.5, 0.3333, 0.1271], ["N", 0.6667, 0.6667, 0.1271], ["N", 0.8333, 1.0, 0.1271], ["N", 0.6667, 0.1667, 0.1271], ["N", 0.8333, 0.5, 0.1271], ["N", 0.0, 0.8333, 0.1271], ["N", 1.0, 0.3333, 0.1271], ["Ga", 0.1667, 0.6667, 0.1698], ["Ga", 0.3333, 1.0, 0.1698], ["Ga", 0.1667, 0.1667, 0.1698], ["Ga", 0.3333, 0.5, 0.1698], ["Ga", 0.5, 0.8333, 0.1698], ["Ga", 0.5, 0.3333, 0.1698], ["Ga", 0.6667, 0.6667, 0.1698], ["Ga", 0.8333, 1.0, 0.1698], ["Ga", 0.6667, 0.1667, 0.1698], ["Ga", 0.8333, 0.5, 0.1698], ["Ga", 0.0, 0.8333, 0.1698], ["Ga", 1.0, 0.3333, 0.1698], ["N", 0.0, 0.5, 0.1837], ["N", 0.1667, 0.8333, 0.1837], ["N", 0.0, 0.0, 0.1837], ["N", 0.1667, 0.3333, 0.1837], ["N", 0.3333, 0.6667, 0.1837], ["N", 0.3333, 0.1667, 0.1837], ["N", 0.5, 0.5, 0.1837], ["N", 0.6667, 0.8333, 0.1837], ["N", 0.5, 0.0, 0.1837], ["N", 0.6667, 0.3333, 0.1837], ["N", 0.8333, 0.6667, 0.1837], ["N", 0.8333, 0.1667, 0.1837], ["Ga", 0.0, 0.5, 0.2264], ["Ga", 0.1667, 0.8333, 0.2264], ["Ga", 0.0, 0.0, 0.2264], ["Ga", 0.1667, 0.3333, 0.2264], ["Ga", 0.3333, 0.6667, 0.2264], ["Ga", 0.3333, 0.1667, 0.2264], ["Ga", 0.5, 0.5, 0.2264], ["Ga", 0.6667, 0.8333, 0.2264], ["Ga", 0.5, 0.0, 0.2264], ["Ga", 0.6667, 0.3333, 0.2264], ["Ga", 0.8333, 0.6667, 0.2264], ["Ga", 0.8333, 0.1667, 0.2264], ["N", 0.1667, 0.6667, 0.2403], ["N", 0.3333, 1.0, 0.2403], ["N", 0.1667, 0.1667, 0.2403], ["N", 0.3333, 0.5, 0.2403], ["N", 0.5, 0.8333, 0.2403], ["N", 0.5, 0.3333, 0.2403], ["N", 0.6667, 0.6667, 0.2403], ["N", 0.8333, 1.0, 0.2403], ["N", 0.6667, 0.1667, 0.2403], ["N", 0.8333, 0.5, 0.2403], ["N", 0.0, 0.8333, 0.2403], ["N", 1.0, 0.3333, 0.2403], ["H", 0.3333, 1.0, 0.2625], ["H", 0.1667, 0.1667, 0.2625], ["H", 0.3333, 0.5, 0.2625], ["H", 0.5, 0.8333, 0.2625], ["H", 0.6667, 0.6667, 0.2625], ["H", 0.6667, 0.1667, 0.2625], ["H", 0.8333, 0.5, 0.2625], ["H", 0.0, 0.8333, 0.2625], ["H", 1.0, 0.3333, 0.2625], ["La", 0.5621, 0.6019, 0.7609], ["O", 0.8508, 0.3286, 0.6971], ["La", 0.2806, 0.5051, 0.922], ["O", 0.7411, 0.742, 0.8743], ["O", 0.5096, 0.8124, 0.7731], ["O", 0.4548, 0.952, 0.7173], ["La", 0.9357, 0.1647, 0.8244], ["La", 0.2603, 0.7567, 0.8576], ["O", 0.4979, 0.3733, 0.7678], ["O", 0.1865, 0.8375, 0.8983], ["O", 0.6628, 0.8411, 0.9621], ["O", 0.8075, 0.159, 0.65], ["O", 0.281, 0.7261, 0.8056], ["O", 0.8482, 0.6857, 0.9592], ["O", 0.7492, 0.2185, 0.8329], ["Be", 0.8962, 0.5503, 0.7655], ["O", 0.0597, 0.6365, 0.7745], ["O", 0.4053, 0.4511, 0.8554], ["La", 0.7007, 0.387, 0.7235], ["O", 0.2001, 0.181, 0.703], ["O", 0.6985, 0.9991, 0.9162], ["Be", 0.167, 0.4764, 0.6604], ["O", 0.6825, 0.3182, 0.6522], ["O", 0.5286, 0.0343, 0.6539], ["O", 0.0457, 0.6327, 0.8329], ["La", 0.6247, 0.0745, 0.8746], ["O", 0.9848, 0.9824, 0.6515], ["Be", 0.9875, 0.843, 0.6603], ["La", 0.5539, 0.6869, 0.8472], ["La", 0.3826, 0.8755, 0.9333], ["O", 0.8748, 0.103, 0.8731], ["Be", 0.0825, 0.713, 0.743], ["La", 0.922, 0.8102, 0.7925], ["O", 0.0059, 0.4552, 0.6485], ["La", 0.8851, 0.2956, 0.9338], ["Be", 0.2985, 0.0159, 0.8875], ["O", 0.2072, 0.0875, 0.8975], ["O", 0.8362, 0.3871, 0.7679], ["Be", 0.5323, 0.4115, 0.8604], ["O", 0.7369, 0.2928, 0.8976], ["O", 0.0154, 0.4933, 0.9616], ["O", 0.3817, 0.1809, 0.6511], ["Be", 0.141, 0.0962, 0.809], ["La", 0.0311, 0.6174, 0.6825], ["O", 0.26, 0.0656, 0.8013], ["O", 0.851, 0.6935, 0.6514], ["O", 0.4424, 0.261, 0.8398], ["O", 0.739, 0.0453, 0.7913], ["O", 0.6014, 0.8352, 0.6503], ["O", 0.5046, 0.2039, 0.6969], ["O", 0.5819, 0.9128, 0.8316], ["Be", 0.4786, 0.1063, 0.7254], ["O", 0.1301, 0.8334, 0.6516], ["O", 0.1798, 0.3435, 0.6508], ["O", 0.6967, 0.7759, 0.8022], ["O", 0.5021, 0.0857, 0.8088], ["La", 0.0372, 0.4148, 0.7471], ["O", 0.913, 0.9467, 0.9154], ["Be", 0.4444, 0.688, 0.6627], ["La", 0.9865, 0.1689, 0.6843], ["La", 0.268, 0.2318, 0.7558], ["La", 0.889, 0.4519, 0.8621], ["O", 0.4252, 0.6969, 0.699], ["O", 0.9533, 0.1729, 0.7377], ["La", 0.7187, 0.7547, 0.6844], ["O", 0.3509, 0.1714, 0.9601], ["O", 0.4992, 0.5679, 0.6522], ["Be", 0.3754, 0.0981, 0.8282], ["La", 0.6388, 0.3362, 0.8004], ["La", 0.4, 0.3718, 0.6823], ["O", 0.5966, 0.1711, 0.7488], ["O", 0.1532, 0.3071, 0.955], ["O", 0.8602, 0.893, 0.7419], ["O", 0.3226, 0.6615, 0.9578], ["O", 0.0723, 0.8492, 0.7496], ["O", 0.1574, 0.4766, 0.6956], ["O", 0.5588, 0.0138, 0.9628], ["O", 0.2124, 0.7343, 0.7219], ["O", 0.4047, 0.7184, 0.8924], ["O", 0.8783, 0.627, 0.8904], ["Be", 0.237, 0.432, 0.8073], ["O", 0.0703, 0.4914, 0.8997], ["Be", 0.6349, 0.0679, 0.8141], ["La", 0.0173, 0.6604, 0.9317], ["O", 0.3845, 0.5589, 0.7996], ["Be", 0.3882, 0.6972, 0.7918], ["Be", 0.8319, 0.0134, 0.9011], ["O", 0.4455, 0.0721, 0.9037], ["Be", 0.6907, 0.9907, 0.9516], ["O", 0.5059, 0.5044, 0.9549], ["Be", 0.341, 0.3199, 0.8368], ["Be", 0.3009, 0.553, 0.7115], ["Be", 0.9701, 0.8572, 0.7285], ["Be", 0.6387, 0.8821, 0.7989], ["O", 0.7365, 0.9861, 0.6926], ["La", 0.6905, 0.7038, 0.9289], ["O", 0.712, 0.3363, 0.96], ["O", 0.3175, 0.4682, 0.7361], ["La", 0.2506, 0.0045, 0.6909], ["O", 0.9402, 0.5832, 0.7286], ["O", 0.1761, 0.8588, 0.9602], ["La", 0.681, 0.0237, 0.7396], ["O", 0.6897, 0.4979, 0.8448], ["La", 0.334, 0.9315, 0.7743], ["La", 0.5411, 0.2976, 0.9274], ["La", 0.1292, 0.0765, 0.9419], ["Be", 0.8099, 0.2968, 0.6642], ["Be", 0.5336, 0.182, 0.6632], ["O", 0.8372, 0.1165, 0.9643], ["O", 0.6084, 0.5438, 0.7102], ["Be", 0.6579, 0.9998, 0.6638], ["O", 0.78, 0.5881, 0.7735], ["O", 0.3132, 0.9859, 0.8536], ["Be", 0.1152, 0.6043, 0.8042], ["O", 0.982, 0.8384, 0.6958], ["O", 0.3327, 0.0804, 0.7385], ["O", 0.2153, 0.2789, 0.8156], ["O", 0.1012, 0.4378, 0.8027], ["O", 0.2934, 0.6349, 0.6494], ["Be", 0.7315, 0.5883, 0.8755], ["La", 0.0024, 0.8909, 0.8745], ["Be", 0.9487, 0.048, 0.7537], ["O", 0.5897, 0.4771, 0.8937], ["O", 0.0196, 0.9972, 0.831], ["O", 0.041, 0.0774, 0.7802], ["Be", 0.3685, 0.7963, 0.712]]}, "definitions": "The barrier for holes is the channel's valence edge less the insulator's, and that for electrons is the insulator's conduction edge less the channel's. By our own rule, the glass's valence edge passes over one filled level for every 20 anions, which in oxides usually puts it 0.2 to 0.7 eV under the highest, and with nitrogen can put it further. Its conduction edge passes over up to as many empty levels that are spread over fewer than ten atoms.", "run_times": ["r²SCAN and HSE06 on the channel's crystal (4 atoms): 11 s on 16 vCPUs (Intel Xeon).", "melt, quench and vibrations of the glass with PET-MAD, 6 runs (108 atoms): 2,300 to 4,019 s each on 4 vCPUs (AMD EPYC).", "r²SCAN relaxation of the glass in the DFT code, 6 runs (108 atoms): 173 to 615 s each on 16 vCPUs (AMD EPYC, Intel Xeon).", "levels of the glass in the DFT code, once with HSE06 and twice with dielectric-dependent PBE0, 6 runs (108 atoms): 226 to 389 s each on 16 vCPUs (AMD EPYC, Intel Xeon).", "melt and quench of the insulator on the channel with PET-MAD, 10 runs (294 atoms): 801 to 4,355 s each on 16 vCPUs (AMD EPYC, Intel Xeon).", "r²SCAN relaxation of the stack in the DFT code, 10 runs (384 atoms): 479 to 1,226 s each on 16 vCPUs (AMD EPYC, Intel Xeon)."]}